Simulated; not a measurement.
{"formula": "Cd2GeAs4", "space_group": "Pnma", "property": "lattice thermal conductivity", "of": {"temperature_K": 300}, "method": {"name": "the phonons' Boltzmann equation with three-phonon, four-phonon and isotope scattering, and wave-like tunnelling between branches, on forces from r²SCAN", "program": "The DFT code, phono3py 4.13 and FourPhonon 1.3, with our own scripts for the force constants", "known_error": "In our test of r²SCAN near 300 K on 44 crystals that are bonded in three dimensions, it lay typically 13% above single crystals' measured values and 50% above polycrystals', and one in ten was off by a factor of 2."}, "notes": ["The conductivity is a mean over directions, for the perfect lattice as it is at 0 K, whether or not that survives to this temperature.", "The force constants were fitted to the forces in 50 randomly displaced supercells, with Born charges found by perturbation theory with r²SCAN.", "The strongest bonds set the cubic forces' share, which says little of a loosely held atom.", "The carriers' medians are weighted by the heat that each mode carries, and that of the free path needn't be the product of the other two. These medians follow whichever modes still carry the heat, so more scattering can raise them.", "Branches are counted from the lowest at each wavevector.", "The phonons' mesh has 245 wavevectors, and a listed mode's share of the heat is that of all its equivalent wavevectors together. The modes nearest Γ also stand for the longer waves that the mesh misses, so their shares, and those of the lowest frequencies, depend on the mesh.", "Tunnelling between branches is in the conductivity, and is left out of the shares of the heat and of the medians.", "The grains' walls are taken to scatter every phonon. The values by axis within one grain have the bulk crystal's tunnelling.", "An element's sites are numbered in the order in which the structure lists them.", "Wavevectors q are in the reciprocal axes of the conventional cell."], "caution": "The crystal's structure or ground state is in some doubt; see the notes after the results.", "values": {"conductivity_W_per_m_K": 3.0, "conductivity_by_axis_W_per_m_K": {"a": 2.4, "b": 3.7, "c": 3.0}, "isotopically_pure_conductivity_W_per_m_K": 3.1, "conductivity_in_100_nm_grains_W_per_m_K": 1.5, "conductivity_by_axis_within_one_100_nm_grain_W_per_m_K": {"a": 1.1, "b": 2.0, "c": 1.4}, "frequency_below_which_heat_is_carried_in_100_nm_grains_cm-1": {"50%": 34, "90%": 89}, "percent_of_heat_by_the_lowest_three_branches_in_100_nm_grains": 57, "lattice_thermal_diffusivity_mm2_per_s": 1.9, "isochoric_heat_capacity_MJ_per_m3_K": 1.59, "heat_carriers": {"median_free_path_nm": 120, "median_speed_km_per_s": 1.7, "median_lifetime_ps": 58, "percent_of_heat_capacity_that_carries_half_the_heat": 0.38}, "frequency_below_which_heat_is_carried_cm-1": {"50%": 25, "90%": 66}, "percent_of_heat_by_frequency_cm-1": {"0 to 20": 33, "20 to 30": 31, "30 to 40": 16, "40 to 50": 6, "50 to 60": 3, "60 to 70": 2, "70 to 80": 3, "80 to 90": 2, "over 90": 4}, "percent_of_heat_by_branch": {"1": 30, "2": 28, "3": 19, "4": 3, "5": 1, "6": 0, "7 to 84": 18}, "modes_that_carry_the_most_heat": [{"branch": 3, "at": "q = (0, 0, 1/5)", "equivalent_wavevectors": 2, "frequency_cm-1": 21, "speed_km_per_s": 3.9, "lifetime_ps": 98, "percent_of_heat": 3.7}, {"branch": 3, "at": "q = (0, 1/7, 0)", "equivalent_wavevectors": 2, "frequency_cm-1": 25, "speed_km_per_s": 3.5, "lifetime_ps": 80, "percent_of_heat": 3.3}, {"branch": 1, "at": "q = (0, 1/7, 1/5)", "equivalent_wavevectors": 4, "frequency_cm-1": 15, "speed_km_per_s": 1.8, "lifetime_ps": 190, "percent_of_heat": 3.2}, {"branch": 2, "at": "q = (0, 0, 1/5)", "equivalent_wavevectors": 2, "frequency_cm-1": 11, "speed_km_per_s": 2.0, "lifetime_ps": 310, "percent_of_heat": 3.1}, {"branch": 1, "at": "q = (1/7, 1/7, 1/5)", "equivalent_wavevectors": 8, "frequency_cm-1": 19, "speed_km_per_s": 1.8, "lifetime_ps": 95, "percent_of_heat": 2.8}, {"branch": 1, "at": "q = (1/7, 1/7, 0)", "equivalent_wavevectors": 4, "frequency_cm-1": 18, "speed_km_per_s": 1.9, "lifetime_ps": 130, "percent_of_heat": 2.8}, {"branch": 2, "at": "q = (1/7, 0, 0)", "equivalent_wavevectors": 2, "frequency_cm-1": 12, "speed_km_per_s": 1.8, "lifetime_ps": 240, "percent_of_heat": 2.7}, {"branch": 1, "at": "q = (0, 1/7, 0)", "equivalent_wavevectors": 2, "frequency_cm-1": 10, "speed_km_per_s": 1.6, "lifetime_ps": 300, "percent_of_heat": 2.7}], "heat_capacity_weighted_anharmonic_linewidth_percent_of_frequency": 1.7, "cubic_forces_at_classical_thermal_displacements_percent_of_harmonic": 18, "four_phonon_percent_of_heat_carrying_phonons_scattering": 12, "tunnelling_percent_of_conductivity": 4}, "structure": {"cell": {"a": 7.292, "b": 7.466, "c": 12.738}, "sites": [["Cd", "8d", 0.0948, 0.021, 0.1298], ["Ge", "4c", 0.4184, 0.25, 0.9184], ["As", "4c", 0.0942, 0.25, 0.9622], ["As", "4c", 0.1103, 0.25, 0.4219], ["As", "8d", 0.0439, 0.5108, 0.6749]], "relaxed_in": "r²SCAN", "starting_structure": "a measured one from the Crystallography Open Database"}, "ground_state": {"method": "r²SCAN", "program": "dft", "energy_above_hull_meV_per_atom": 2, "magnetic_order": "none"}, "notes_on_the_results": {"notes": ["The conductivity would be 15% higher without four-phonon scattering, and unchanged in the relaxation-time approximation.", "Our own correction for the longest sound waves, which phono3py's mesh samples poorly, gives 18% of the conductivity.", "Tunnelling isn't calculated again for the mean values without four-phonon scattering, with one isotope of each element and in grains, but is held at 0.13 W/(m K).", "By the fitted force constants, the lowest optical mode at Γ is 32 cm⁻¹, moving the atoms mostly along b, with 53% of its kinetic energy on As (28% on As3 and 15% on As2), 34% on Cd and 13% on Ge; and the lowest mode of the waves that double the cell, at q = (0, 0, 1/2), is 23 cm⁻¹, moving the atoms mostly along b, with 51% of its kinetic energy on As (26% on As3 and 14% on As2), 36% on Cd and 13% on Ge. Under 40 cm⁻¹ the fit can be off by tens of cm⁻¹, and can hide a weak instability.", "A separate calculation of its harmonic spectrum, by frozen waves, found no imaginary mode at its own wavevectors.", "The remaining notes are on the crystal's structure and ground state.", "In r²SCAN, a gap as narrow as this crystal's is often half the real one, or less."]}, "run_times": {"this_property": ["Drawing of randomly displaced supercells: 3 s on 4 vCPUs (AMD EPYC).", "r²SCAN single point, 54 runs: from 70 s (84 atoms, 16 k-points) to 4.6 min (140 atoms, 8 k-points) on 16 vCPUs, summing to 2.0 h.", "r²SCAN DFPT permittivity and Born charges with their ground state (28 atoms, 75 k-points, 196-point k-mesh for the density and further k-points of its own for the field's response): 18 min on 16 vCPUs (AMD EPYC).", "phono3py and FourPhonon, phonon Boltzmann transport with three-phonon scattering and randomly sampled four-phonon processes, after a fit of force constants to given forces (28 atoms, 245 three-phonon q-points): 7.3 min on 16 vCPUs (AMD EPYC).", "Together these used 39 vCPU-hours."]}}